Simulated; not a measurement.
{"formula": "Co2PdTe4", "space_group": "Fd-3m", "property": "plasma frequency and Fermi velocity", "method": {"name": "r²SCAN", "program": "The DFT code and BoltzTraP2 26.3.1", "known_error": "In our tests on 28 metals, its plasma frequencies missed the measured ones by 13% in the median and were mostly too high, most of all in the magnets Fe and FeSn, at 1.7 and 2.6 times the measured."}, "notes": ["BoltzTraP2 interpolated the bands from 35 irreducible k-points. The sums over the Fermi surface are at 300 K, without spin–orbit coupling. The plasma frequency is Drude's, unscreened. All electrons are taken to have one mean free path λ, which isn't calculated. Correlations that make electrons heavier are left out."], "values": {"plasma_frequency_eV": 2.51, "rms_fermi_velocity_1e5_m_per_s": 3.98, "resistivity_times_mean_free_path_1e-16_ohm_m2": 37.1}, "structure": {"origin_choice": 2, "cell": {"a": 10.772}, "sites": [["Co", "16c", 0, 0, 0], ["Pd", "8b", 0.375, 0.375, 0.375], ["Te", "32e", 0.236, 0.236, 0.236]], "relaxed_in": "r²SCAN", "starting_structure": "a calculated one from the Alexandria database"}, "ground_state": {"method": "r²SCAN", "program": "dft", "energy_above_hull_meV_per_atom": 0, "magnetic_order": "none"}, "notes_on_the_results": {"notes": ["On their own k-mesh, these sums have 0.34 states per eV and atom at the Fermi level."]}, "run_times": {"this_property": ["r²SCAN single point with band energies, 2 runs (14 atoms, 5×5×5 k-mesh): 13 s (bands at 16 k-points) and 18 s (bands at 35 k-points) on 4 vCPUs (AMD EPYC).", "r²SCAN single point with band energies (14 atoms, 5×5×5 k-mesh, bands at 320 k-points): 25 s on 16 vCPUs (AMD EPYC).", "BoltzTraP2, band interpolation and Boltzmann transport, 2 runs (14 atoms): 4 s (6 bands, 16 irreducible k-points) and 4 s (5 bands, 35 irreducible k-points) on 4 vCPUs (AMD EPYC).", "Together these used 9.3 vCPU-minutes."]}}